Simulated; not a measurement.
{"formula": "CsZnScSe3", "space_group": "Cmcm", "property": "effective masses", "method": {"name": "r²SCAN+rVV10 without spin–orbit coupling or phonons, as the bare bands' conductivity masses, averaged over each edge's carriers at 300 K", "program": "The DFT code and BoltzTraP2 26.3.1", "known_error": "In our tests against HSE06 with spin–orbit coupling, r²SCAN's mean masses were 8% off for the electrons of 12 semiconductors and 13% off for the holes of nine, which were mostly too light."}, "notes": ["A carrier's mass is the harmonic mean over directions.", "The distance to the next band is the least at one k-point, among the states within 0.1 eV of the edge.", "Coordinates of k are in the reciprocal axes of the conventional cell.", "The remaining notes are on the crystal's structure and ground state.", "The gap in r²SCAN+rVV10 is typically 20 to 30% too narrow, by our tests."], "values": {"electron_mass_mₑ": 1.0, "electron_masses_by_direction_mₑ": {"along a": 0.49, "along c": 1.1, "along b": 26}, "electron_density_of_states_mass_mₑ": 2.8, "effective_density_of_conduction_states_at_300_K_per_cm3": 1.2e+20, "conduction_bottom_at": "zone-boundary point k = (0, 1, 0)", "distance_to_the_next_conduction_band_eV": 0.03, "hole_mass_mₑ": 0.58, "hole_masses_by_direction_mₑ": {"along a": 0.25, "along c": 1.1, "along b": 5.8}, "hole_density_of_states_mass_mₑ": 1.0, "effective_density_of_valence_states_at_300_K_per_cm3": 2.6e+19, "valence_top_at": "Γ", "distance_to_the_next_valence_band_eV": 0.02}, "structure": {"cell": {"a": 3.979, "b": 15.824, "c": 10.48}, "sites": [["Cs", "4c", 0, 0.2564, 0.25], ["Zn", "4c", 0, 0.5391, 0.25], ["Sc", "4a", 0, 0, 0], ["Se", "4c", 0, 0.9452, 0.25], ["Se", "8f", 0, 0.3859, 0.5497]], "relaxed_in": "r²SCAN+rVV10", "starting_structure": "a calculated one, made by putting other elements into a structure from the Materials Project or the Crystallography Open Database and relaxing it with the learned potential PET-OMat"}, "ground_state": {"method": "r²SCAN+rVV10", "program": "dft", "energy_above_hull_meV_per_atom": 0, "magnetic_order": "none"}, "run_times": {"this_property": ["r²SCAN+rVV10 single point with band energies, 6 runs (12 atoms, 48 k-points): from 11 s (bands at 48 k-points) to 26 s (bands at 320 k-points) on 16 vCPUs, summing to 99 s.", "BoltzTraP2, band interpolation and Boltzmann transport (12 atoms, 8 bands, 766 irreducible k-points): 20 s on 4 vCPUs (Intel Xeon).", "Together these used 28 vCPU-minutes."]}}